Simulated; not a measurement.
{"formula": "Sn5Sb4Se", "space_group": "I4/mmm", "property": "orbital make-up of the electronic states", "method": {"name": "r²SCAN+rVV10, with Löwdin's projections of the states", "program": "our DFT code", "known_error": "In our tests on 61 crystals, our DFT code and VASP agreed within 0.05 eV on a centre and 1 point on a share nine times in ten, but another choice of orbitals often changes a share by 10 to 60% of itself, and typically moves a centre by 0.1 eV, or by 0.3 for an early metal's d and 0.7 for a metal's p."}, "notes": ["Our DFT code projects the states on free atoms' orbitals, made orthogonal by Löwdin's method, and our own script averages over energy, so counts and shares are approximate.", "A shell's centre is the mean energy of the middle 80% of its filled states, over all its element's atoms, and its marks are the means around their 10% and 90% points. Its count includes its share of the bonds, so a formally empty shell has one too.", "Energies are from the Fermi level, and states are counted down to −17 eV. A shell may have gaps between its marks, so its centre is a mean and needn't be a level. Weight in a distant band can pull a mark far out, and the centre too.", "Densities of states are of both spins, and are converged to about 5%, except beside narrow peaks and in dips. Those at the Fermi level are averaged over about 0.1 eV, so beside a steep edge they take in its tail.", "The rest of the states lies in shells that aren't named, such as most elements' outer s, or in no orbital, as between the atoms.", "These states are calculated without spin–orbit coupling, which would split Sb 5p, Se 4p and Sn 5p."], "structure": {"cell": {"a": 4.294, "c": 30.409}, "sites": [["Sn", "2a", 0, 0, 0], ["Sn", "4e", 0, 0, 0.2007], ["Sn", "4e", 0, 0, 0.4012], ["Sb", "4e", 0, 0, 0.0994], ["Sb", "4e", 0, 0, 0.3007], ["Se", "2b", 0, 0, 0.5]], "relaxed_in": "r²SCAN+rVV10", "starting_structure": "a calculated one from the Alexandria database"}, "values": {"filled_shells": {"Sn 5s": {"electrons_per_atom": 1.6, "centre_eV": -6.82, "lower_mark_eV": -10.5, "upper_mark_eV": -1.8}, "Sn 5p": {"electrons_per_atom": 2.2, "centre_eV": null, "lower_mark_eV": null, "upper_mark_eV": -0.9}, "Sb 5s": {"electrons_per_atom": 1.6, "centre_eV": -9.24, "lower_mark_eV": -11.2, "upper_mark_eV": -4.2}, "Sb 5p": {"electrons_per_atom": 3.3, "centre_eV": -3.02, "lower_mark_eV": -7.3, "upper_mark_eV": -0.7}, "Se 4p": {"electrons_per_atom": 4.5, "centre_eV": -3.37, "lower_mark_eV": -6.5, "upper_mark_eV": -1.4}}, "states_at_the_fermi_level_per_eV_per_atom": 0.38, "mean_states_per_eV_per_atom_in_ranges_from_the_fermi_level": {"−1.5 to 0 eV": 0.48, "−0.3 to 0 eV": 0.4, "0 to 0.3 eV": 0.38, "0 to 1.5 eV": 0.36}, "shares_at_the_fermi_level_percent": {"Sb 5p": 40, "Sn 5p": 33, "Sn 5s": 16, "Se 4p": 5, "Sb 5s": 3, "the rest": 3}, "states_at_the_fermi_level_per_eV_per_atom_of_its_element": {"Sn 5s": 0.12, "Sn 5p": 0.25, "Sb 5s": 0.032, "Sb 5p": 0.38, "Se 4p": 0.17}}, "ground_state": {"method": "r²SCAN+rVV10", "program": "our DFT code", "energy_above_hull_meV_per_atom": 25, "magnetic_order": "none"}, "notes_on_the_results": {"notes": ["Part of Sn 5p lies far down, among the s bands, which pull its lower mark down to −10.1 eV, and can pull its centre too, which comes out at −3.70 eV, so neither is given as a value.", "Within 1.5 eV of the Fermi level the density of states, per eV and atom and averaged over about 0.1 eV, is highest (0.59) at the lower end of that range. Within 1.5 eV of the Fermi level it is lowest (0.27) at +0.95 eV."]}, "run_times": {"this_property": ["Our DFT code, r²SCAN+rVV10 single point with density of states (10 atoms, 8×8×8 k-mesh, 16×16×16 k-mesh for the density of states): 50 s on 16 vCPUs (AMD EPYC)."]}}